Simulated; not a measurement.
{"formula": "Co(CH4N2S)2(SCN)2", "space_group": "P-1", "property": "altermagnetism and spin splitting", "method": {"name": "r²SCAN+rVV10", "program": "dft", "known_error": "Its classing of a given order agreed with a second analysis for all 137 antiferromagnets in our tests, so it is as sure as the calculated order and structure."}, "notes": ["The remaining notes are on the crystal's structure and ground state.", "Without a U, the gap in r²SCAN+rVV10 of a compound with moments on an open d shell can be several times too narrow.", "r²SCAN+rVV10 can choose the wrong magnetic order, or give one to a crystal that really has none."], "structure": {"cell": {"a": 3.785, "b": 7.47, "c": 10.063, "alpha": 92.1, "beta": 98.39, "gamma": 105.64}, "sites": [["Co", "1a", 0, 0, 0], ["C", "2i", 0.0587, 0.1799, 0.2902], ["C", "2i", 0.4744, 0.7036, 0.1946], ["N", "2i", 0.0954, 0.099, 0.1926], ["N", "2i", 0.4174, 0.4496, 0.7901], ["N", "2i", 0.4386, 0.8031, 0.3003], ["H", "2i", 0.3649, 0.4969, 0.6981], ["H", "2i", 0.3603, 0.9213, 0.2857], ["H", "2i", 0.4026, 0.5298, 0.8717], ["H", "2i", 0.5185, 0.7724, 0.3957], ["S", "2i", 0.0092, 0.2908, 0.424], ["S", "2i", 0.383, 0.7713, 0.0328]], "relaxed_in": "r²SCAN+rVV10", "starting_structure": "a measured one from the Crystallography Open Database"}, "values": {"is_altermagnet": false, "largest_spin_moment_within_a_sphere_μB": 2.41}, "ground_state": {"method": "r²SCAN+rVV10", "program": "dft", "energy_above_hull_meV_per_atom": 109, "magnetic_order": "antiferromagnetic"}, "notes_on_the_results": {"notes": ["In the calculated order, spins are opposed in all of the Co–Co pairs at 3.78 Å. The real crystal's pattern can be another.", "It isn't an altermagnet, since a translation takes one spin's atoms to the other's, which makes the two spins' bands the same at every k-point. None of the orders that were searched is one."]}}